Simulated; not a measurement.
{"formula": "TiMoSi", "space_group": "Pnma", "property": "electric field gradients and quadrupole couplings", "method": {"name": "r²SCAN", "program": "dft", "known_error": "In our tests on 74 crystals, 83 quadrupole couplings of various elements lay typically 10% from the measured ones, and within 25% four times in five, though small ones can be far off."}, "notes": ["The gradients are for atoms at rest. Vzz is the tensor's principal value of largest size. A coupling is the size of eQVzz/h, for the isotope's tabulated quadrupole moment Q (Stone, IAEA, INDC(NDS)-0833, 2021)."], "caution": "Some of these results are doubtful; see the notes after them.", "values": {"sites": {"Ti": {"Vzz_1e21_V_per_m2": 1.95, "asymmetry": 0.31, "Vzz_axis": "at 58° to its shortest bond (to Si)", "isotope": "49Ti", "quadrupole_coupling_size_MHz": 11.7, "highest_NQR_line_MHz": 2.48}, "Mo": {"Vzz_1e21_V_per_m2": -6.03, "asymmetry": 0.39, "isotope": "95Mo", "quadrupole_coupling_size_MHz": 3.21, "highest_NQR_line_MHz": 0.936}, "Si": {"Vzz_1e21_V_per_m2": -2.68, "asymmetry": 0.13}}}, "structure": {"cell": {"a": 6.724, "b": 3.352, "c": 8.053}, "sites": [["Ti", "4c", 0.0476, 0.25, 0.1678], ["Mo", "4c", 0.1354, 0.25, 0.5647], ["Si", "4c", 0.2487, 0.25, 0.8617]], "relaxed_in": "r²SCAN", "starting_structure": "a calculated one from the Alexandria database"}, "ground_state": {"method": "r²SCAN", "program": "dft", "energy_above_hull_meV_per_atom": 0, "magnetic_order": "none"}, "notes_on_the_results": {"notes": ["At Mo and Si, a coarser mesh of k-points may change the gradient by up to a quarter, or by 0.04 × 10²¹ V/m² where it is small."]}, "run_times": {"this_property": ["r²SCAN single point with electric field gradients (12 atoms, 1,092 k-points): 12 s on 16 vCPUs (AMD EPYC).", "r²SCAN single point with electric field gradients (12 atoms, 480 k-points): 17 s on 4 vCPUs (AMD EPYC).", "Together these used 4.3 vCPU-minutes."]}}